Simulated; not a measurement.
{"formula": "BaNb2O6", "space_group": "Pmma", "property": "band gap", "method": {"name": "HSE06, without phonons or spin–orbit coupling, but for the values that name the coupling", "program": "dft", "known_error": "In our tests on 25 oxides of early transition metals to which it gave 2 to 4 eV, HSE06 missed the measured gap, mostly an edge of absorption, by 0.4 eV on average, and was usually too wide."}, "notes": ["Coordinates of k are in the reciprocal axes of the conventional cell.", "The remaining notes are on the crystal's structure and ground state.", "A real form can lie above another if it is made at high pressure or temperature. DFT can also misrank two forms, as r²SCAN puts rutile above anatase, and hcp Co above bcc."], "structure": {"cell": {"a": 10.506, "b": 3.924, "c": 6.161}, "sites": [["Ba", "2e", 0.25, 0, 0.1828], ["Nb", "4j", 0.0775, 0.5, 0.7147], ["O", "2b", 0, 0.5, 0], ["O", "2f", 0.25, 0.5, 0.844], ["O", "4i", 0.0849, 0, 0.7205], ["O", "4j", 0.1076, 0.5, 0.3968]], "relaxed_in": "r²SCAN", "starting_structure": "a calculated one from the Materials Project"}, "values": {"band_gap_eV": 3.27, "gap_type": "indirect", "valence_top_at": "zone-boundary point k = (0, 0.5, 0)", "conduction_bottom_at": "zone-boundary point k = (0.5, 0, 0.5)", "least_direct_gap_eV": 3.89, "least_direct_gap_at": "zone-boundary point k = (0, 0, 0.5)", "band_gap_with_spin_orbit_eV": 3.26}, "measured": ["Measured on BaNb2O6 (C2221): band gap 3.77 eV (powder, diffuse reflectance).", "Measured on BaNb2O6 (C2221): band gap 3.84 eV (powder, diffuse reflectance)."], "ground_state": {"method": "r²SCAN", "program": "dft", "energy_above_hull_meV_per_atom": 36, "band_gap_eV": 2.35, "magnetic_order": "none"}, "notes_on_the_results": {"notes": ["The gap with spin–orbit coupling is HSE06's, less the 0.01 eV that the coupling takes from the gap in r²SCAN on this structure.", "The remaining notes are on the crystal's structure and ground state.", "The crystal lies 36 meV per atom above another structure of this formula, a measured one (COD 1534920) in space group P2_1/c."]}, "run_times": {"this_property": ["HSE06 single point with band energies (18 atoms, 48 k-points, bands at 1 k-point): 80 s on 16 vCPUs (AMD EPYC).", "r²SCAN+SOC single point with band energies (18 atoms, 40 k-points, with a search for the band edges): 7.4 min on 16 vCPUs (AMD EPYC).", "Together these used 2.3 vCPU-hours.", "Of these, the runs added for a study of the band edges with spin–orbit coupling used 2.0 vCPU-hours."]}}